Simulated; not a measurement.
{"formula": "ZnTiO3", "space_group": "R3c", "property": "infrared spectrum", "method": {"name": "r²SCAN, from the harmonic vibrations at Γ and the Born charges", "program": "dft", "known_error": "In our tests of r²SCAN on 200 measured infrared and Raman lines of 41 crystals, half of the frequencies were within 1.6% and nine in ten within 7%, soft ones worst, but no intensity was compared with a measurement."}, "notes": ["By symmetry, the optical modes are 4A1 + 9E, seen in both Raman and infrared spectra; and 5A2, seen in neither.", "The lines are at their harmonic, transverse frequencies. Stability away from Γ wasn't calculated. Only some are described one by one, mostly the strongest. Intensities are areas, averaged over directions and for a mole of the formula as it's written. A relative one has the largest as 100, and is null where symmetry forbids the line. Brackets give the direction of the field that is absorbed. Only the main shares of the kinetic energy are given. A line with no motion named may still stretch bonds.", "The remaining notes are on the crystal's structure and ground state.", "A real form can lie above another if it is made at high pressure or temperature. DFT can also misrank two forms, as r²SCAN puts rutile above anatase, and hcp Co above bcc.", "In a wide-gap oxide of Ti, V, Nb, Ta, Mo or W, the gap in r²SCAN is typically 0 to 15% below the measured edge of absorption, by our tests."], "structure": {"cell": {"a": 5.084, "c": 13.745}, "sites": [["Zn", "6a", 0, 0, 0], ["Ti", "6a", 0, 0, 0.2206], ["O", "18b", 0.0431, 0.3434, 0.2833]], "relaxed_in": "r²SCAN", "starting_structure": "a calculated one from the Materials Project"}, "values": {"infrared_active_lines": 13, "strongest_line_cm-1": 342, "its_intensity_km_per_mol": 2235, "total_intensity_km_per_mol": 7079, "highest_polar_longitudinal_frequency_cm-1": 790, "lines": [{"frequency_cm-1": 126, "symmetry": "A2", "relative_intensity": null, "raman_active": false, "kinetic_energy": "Zn 92%"}, {"frequency_cm-1": 148, "symmetry": "E (⊥ c)", "relative_intensity": 24, "raman_active": true, "kinetic_energy": "Zn 62%, O 34%"}, {"frequency_cm-1": 153, "symmetry": "A1 (∥ c)", "relative_intensity": 9, "raman_active": true, "kinetic_energy": "Zn 58%, O 27%"}, {"frequency_cm-1": 247, "symmetry": "E (⊥ c)", "relative_intensity": 18, "raman_active": true, "kinetic_energy": "O 50%, Zn 25%, Ti 25%"}, {"frequency_cm-1": 271, "symmetry": "E (⊥ c)", "relative_intensity": 18, "raman_active": true, "kinetic_energy": "O 75%, Ti 22%"}, {"frequency_cm-1": 278, "symmetry": "A1 (∥ c)", "relative_intensity": 45, "raman_active": true, "kinetic_energy": "Ti 51%, O 48%", "motion": "stretches Ti–O"}, {"frequency_cm-1": 342, "symmetry": "E (⊥ c)", "relative_intensity": 100, "raman_active": true, "kinetic_energy": "O 84%"}, {"frequency_cm-1": 572, "symmetry": "E (⊥ c)", "relative_intensity": 51, "raman_active": true, "kinetic_energy": "O 93%", "motion": "stretches Ti–O"}, {"frequency_cm-1": 578, "symmetry": "A1 (∥ c)", "relative_intensity": 33, "raman_active": true, "kinetic_energy": "O 96%", "motion": "stretches Ti–O"}, {"frequency_cm-1": 783, "symmetry": "A2", "relative_intensity": null, "raman_active": false, "kinetic_energy": "O 97%", "motion": "stretches Ti–O"}], "all_absorbing_lines_cm-1": [148, 153, 212, 247, 271, 278, 314, 342, 426, 448, 572, 578, 592], "their_relative_intensities": [24, 9, 5, 18, 18, 45, 2, 100, 0, 6, 51, 33, 6]}, "ground_state": {"method": "r²SCAN", "program": "dft", "energy_above_hull_meV_per_atom": 35, "magnetic_order": "none"}, "notes_on_the_results": {"notes": ["The Born charges, as means over directions and each element's atoms, are 2.43 for Zn, 5.64 for Ti and −2.69 for O.", "The remaining notes are on the crystal's structure and ground state.", "Another structure of this formula, one from the Materials Project in space group R-3, lies 26 meV per atom below the crystal."]}, "run_times": {"this_property": ["r²SCAN DFPT Γ-point phonons, permittivity and Born charges with their ground state (10 atoms, 108 k-points, 144-point k-mesh for the field's response in a reduced basis): 2.2 min on 16 vCPUs (Intel Xeon)."]}}